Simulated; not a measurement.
{"formula": "Hf2Ta2Pd", "space_group": "I4/mmm", "property": "relaxed structure and formation energy", "method": {"name": "r²SCAN", "program": "dft", "known_error": "On alloys and other crystals with few anions or none in our tests, it missed measured formation enthalpies by 0.05 eV per atom and volumes by 1.5% on average. Its competing phases and elements may have used any of our builds. Put on one zero, their energies agreed within 0.13 meV per atom in nine of ten, but about one magnetic run in fifty ended in another state."}, "notes": ["A learned potential took the relaxation's first steps, and DFT finished it. No distortion of lower symmetry was looked for, except any that an order of spins or orbitals brings, so the crystal may be unstable against one.", "The values with spin–orbit coupling rest on a further run, with no atom moved. All the others leave it out.", "The hull is built from a list of measured and predicted phases of these elements, in the same method. Most of those were relaxed by a learned potential and then loosely by DFT, which in a few left the potential's cell as it was.", "In our tests the cohesive energies of 22 transition metals missed by 0.4 eV per atom on average, and a compound carries its elements' errors in proportion.", "The states at the Fermi level are averaged over about 0.1 eV.", "The formation energy is relative to hcp Hf, bcc Ta and fcc Pd (ferromagnetic in r²SCAN, unlike the real metal; the moments lower that metal by about 10 meV per Pd atom).", "Our list of phases has no other structure of this formula, so none was compared."], "structure": {"cell": {"a": 3.344, "c": 16.674}, "sites": [["Hf", "4e", 0, 0, 0.4005], ["Ta", "4e", 0, 0, 0.2045], ["Pd", "2a", 0, 0, 0]], "relaxed_in": "r²SCAN", "before_relaxation": {"source": "a calculated one from the Alexandria database", "space_group": "I4/mmm", "cell": {"a": 3.341, "c": 16.916}, "sites": [["Hf", "4e", 0, 0, 0.4004], ["Ta", "4e", 0, 0, 0.2038], ["Pd", "2a", 0, 0, 0]]}}, "values": {"formation_energy_eV_per_atom": -0.288, "energy_above_hull_meV_per_atom": 25, "cohesive_energy_eV_per_atom": 6.84, "band_gap_eV": 0.0, "states_at_fermi_level_per_eV_per_atom": 0.8, "unenhanced_sommerfeld_coefficient_mJ_per_K2_per_mol_of_atoms": 1.89, "density_g_per_cm3": 14.7, "volume_Å3_per_atom": 18.65, "magnetic_order": "none", "formation_energy_with_spin_orbit_eV_per_atom": -0.288, "band_gap_with_spin_orbit_eV": 0.0, "states_at_fermi_level_with_spin_orbit_per_eV_per_atom": 0.82, "dimensions_of_bonding": 3, "is_polar": false, "nearest_neighbours_Å": {"Ta–Ta": 2.81, "Hf–Pd": 2.89}, "neighbours": {"Hf": "4 Pd at 2.89 Å, 5 Ta (4 at 2.94 and 1 at 3.27 Å) and 5 Hf (1 at 3.32 and 4 at 3.34 Å)", "Ta": "8 Ta (4 at 2.81 and 4 at 3.34 Å), 5 Hf (4 at 2.94 and 1 at 3.27 Å) and 1 Pd at 3.41 Å", "Pd": "8 Hf at 2.89 Å, 4 Pd at 3.34 Å and 2 Ta at 3.41 Å"}, "lowest_mixture_of_other_formulas": [{"formula": "Hf2Pd", "space_group": "I4/mmm", "share_of_atoms": 0.6, "formation_energy_eV_per_atom": -0.514, "structure_is_from": "the Materials Project"}, {"formula": "Ta", "space_group": "P-42_1m", "share_of_atoms": 0.4, "formation_energy_eV_per_atom": -0.01, "lies_below_the_elements_reference": true, "structure_is_from": "the Materials Project"}], "energy_above_that_mixture_meV_per_atom": 25}, "notes_on_the_results": {"notes": ["No lower state came from starting with parallel or opposed spins."]}, "run_times": {"relaxation_and_ground_state": ["The learned potential PET-MAD, first guess at the structure, which DFT may not use (5 atoms): 13 s on 4 vCPUs (AMD EPYC).", "r²SCAN single point, 11 runs: from 7 s (5 atoms, 100 k-points, spin-polarised) to 46 s (10 atoms, 256 k-points, spin-polarised, light settings) on 4 vCPUs (AMD EPYC), summing to 3.5 min.", "r²SCAN single point (10 atoms, 288 k-points, spin-polarised, light settings): 15 s on 16 vCPUs (AMD EPYC).", "r²SCAN relaxation (5 atoms, 512 k-points, 6 steps): 16 s on 4 vCPUs (AMD EPYC).", "r²SCAN single point with band energies (5 atoms, 576 k-points, bands at 218 k-points): 16 s on 4 vCPUs (AMD EPYC).", "r²SCAN single point with density of states (5 atoms, 243 k-points, 1,944-point k-mesh for the density of states): 11 s on 4 vCPUs (AMD EPYC).", "r²SCAN+SOC single point with density of states (5 atoms, 243 k-points, 1,944-point k-mesh for the density of states): 15 s on 16 vCPUs (AMD EPYC).", "Together these used 26 vCPU-minutes."]}}